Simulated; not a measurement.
{"formula": "Na4Y3NpS8", "space_group": "R-3m", "property": "band gap", "method": {"name": "HSE06, without phonons or spin–orbit coupling", "program": "dft", "known_error": "We have no test on such magnets, and in our tests on four magnetic dioxides of actinides HSE06 missed the measured gap by 0.3 eV on average."}, "notes": ["Whether the gap is direct is left open, since the calculated cell is nearly 4 copies of a smaller one, whose bands it folds together.", "Spin–orbit coupling, which is left out, splits a partly filled f shell, and may change this gap markedly.", "The remaining notes are on the crystal's structure and ground state.", "A partly filled 5f shell has several states in r²SCAN, and a calculation can end in one that is up to 0.1 eV per atom above the lowest, with another gap and another ranking of the magnetic orders.", "The ground state's moments on neptunium are the spins alone, without the orbital moments that spin–orbit coupling brings. The real moments on neptunium, and their order, may be quite different, or they may vanish.", "r²SCAN puts the filled 5f levels of neptunium too high and the empty ones too low, so the real gap may be much wider than r²SCAN's.", "r²SCAN can choose the wrong magnetic order, or give one to a crystal that really has none."], "caution": "The crystal's structure or ground state is in some doubt; see the notes after the results.", "values": {"band_gap_eV": 1.86, "gap_type": null, "least_direct_gap_eV": null, "band_gap_with_spin_orbit_eV": null}, "structure": {"cell": {"a": 8.02, "c": 19.84}, "sites": [["Na", "3a", 0, 0, 0], ["Na", "9e", 0.5, 0, 0], ["Y", "9d", 0.5, 0, 0.5], ["Np", "3b", 0, 0, 0.5], ["S", "6c", 0, 0, 0.2427], ["S", "18h", 0.1637, 0.8363, 0.0901]], "relaxed_in": "r²SCAN", "starting_structure": "a calculated one from the Alexandria database"}, "ground_state": {"method": "r²SCAN", "program": "dft", "energy_above_hull_meV_per_atom": 3, "band_gap_eV": 0.98, "band_gap_with_spin_orbit_eV": 0.75, "magnetic_order": "ferromagnetic", "kind_of_order_is_decided_in_this_method": false}, "notes_on_the_results": {"notes": ["HSE06 with spin–orbit coupling isn't set up here for magnets. The change that the coupling makes in r²SCAN would leave a gap of 1.63 eV, but what it does to this partly filled shell there needn't hold in HSE06.", "The remaining notes are on the crystal's structure and ground state.", "The magnetic order is undecided, since the lowest states are too close to rank with confidence.", "The gap depends on the order: in r²SCAN and on the same k-points, another state, with opposed spins and no net moment, has a gap that is 0.06 eV wider.", "A run with spin–orbit coupling can settle in several states, so it was started both afresh and from the saved density of a run without the coupling. The start from the density gives the values with the coupling, since it ended 305 meV per Np atom below the fresh start, which had no gap, or one under 0.05 eV. These starts can't rule out a still lower state. Each run that read the density was on the DFT code, and its time includes a repeat of the run that saved it."]}, "run_times": {"this_property": ["HSE06 single point with band energies, 2 runs (16 atoms, 3×3×3 k-mesh, bands at 3 k-points, spin-polarised): 3.4 to 4.8 min each on 16 vCPUs (Intel Xeon).", "PBEsol+U single point, 3 runs (16 atoms, 2×2×2 k-mesh, spin-polarised): 17 to 72 s each on 4 vCPUs (Intel Xeon), summing to 1.8 min.", "PBEsol+U search for the lowest filling of the orbitals (16 atoms, 2×2×2 k-mesh, spin-polarised, light settings): 24 s on 4 vCPUs (Intel Xeon).", "Together these used 2.3 vCPU-hours."]}}